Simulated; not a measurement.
{"formula": "CaAg2Se2", "space_group": "P-3m1", "property": "refractive index and optical absorption", "method": {"name": "r²SCAN by independent particles, moved to HSE06's gap, without excitons, local fields, phonons or spin–orbit coupling", "program": "dft", "known_error": "In our tests on 54 crystals with direct gaps over 1.2 eV, it missed the refractive index measured below the gap by 3% on average, while Abbe numbers were about a quarter too high, and absorption near the edge was often only half the measured."}, "notes": ["The onsets share the error of HSE06's gap. In our tests on 80 compounds of Cu or Ag, HSE06 missed the measured gap by 0.35 eV on average, and was usually too narrow.", "The remaining notes are on the crystal's structure and ground state.", "r²SCAN puts Cu's and Ag's filled d levels too high, so such a compound's gap is typically 0.6 to 1.1 eV too narrow, and can close."], "caution": "Some of these results are doubtful; see the notes after them.", "values": {"refractive_index_at_long_wavelengths": 2.63, "electronic_permittivity": 6.92, "refractive_index_at_589_nm": 2.84, "refractive_index_at_589_nm_by_polarisation": {"across c": 2.78, "along c": 2.95}, "birefringence_at_long_wavelengths": 0.11, "birefringence_at_589_nm": 0.162, "abbe_number": null, "onset_of_direct_absorption_at_1_per_μm_eV": 1.57, "onset_above_band_gap_eV": 0.07, "onset_of_direct_absorption_at_10_per_μm_eV": 2.93, "direct_absorption_at_589_nm_per_μm": 5.9, "efficiency_of_an_ideal_solar_cell_0.5_μm_thick_by_direct_absorption_percent": 29.3}, "structure": {"cell": {"a": 4.332, "c": 7.12}, "sites": [["Ag", "2d", "1/3", "2/3", 0.3885], ["Ca", "1a", 0, 0, 0], ["Se", "2d", "1/3", "2/3", 0.7746]], "relaxed_in": "r²SCAN", "starting_structure": "a calculated one, made by putting other elements into a structure from the Materials Project or the Crystallography Open Database and relaxing it with the learned potential PET-OMat"}, "ground_state": {"method": "r²SCAN", "program": "dft", "energy_above_hull_meV_per_atom": 14, "magnetic_order": "none"}, "notes_on_the_results": {"notes": ["Every transition is moved up by 0.45 eV, which makes the least direct gap 1.50 eV, as in HSE06. That is also its band gap, to within 0.02 eV.", "The transition across r²SCAN's least direct gap, at Γ, is allowed: its Kane energy 2|p|²/m is 3.52 eV, as a mean over polarisations (5.3 across c and 0.00 along c). That is summed over the 2 transitions within about 0.03 eV of the lowest. Another strong transition lies only 0.14 eV higher, and isn't counted.", "Some polarisation reaches 1 per μm at 1.53 eV, and at 1.65 eV all of them do, a spread of 0.12 eV. By axis, it is first reached at 1.53 eV across c and 1.65 eV along c.", "Up to 9 eV, the mean ε₂, smoothed, has peaks of 10 at 4.4 eV, 9.5 at 5.8 eV and 6.6 at 7.8 eV.", "Light of 589 nm lies above the direct gap, so the index there is the real part of a complex one, which we haven't tested and which can change fast with the wavelength. The mean index doesn't rise from 656 nm to 486, where it is 2.87 and 2.84, so it has no Abbe number.", "Sunlight (AM1.5G) offers 29.2 mA/cm² above the band gap of 1.49 eV, of which a film 500 nm thick on a mirror, with no reflection at its front, absorbs 26.7. With only the radiative loss of a perfect absorber with that gap, a film's efficiency would be 29.3%.", "Spin–orbit coupling, which is left out, narrows the band gap by 0.09 eV, and may move the onsets by as much."]}, "run_times": {"this_property": ["HSE06 single point with band energies (5 atoms, 196 k-points, bands at 1 k-point): 27 s on 16 vCPUs (AMD EPYC).", "r²SCAN single point with independent-particle optics, 2 runs (5 atoms, 196 k-points): 9 s (1 k-point for the optics, 14 empty bands) and 5.0 min (28 empty bands) on 4 vCPUs (AMD EPYC).", "Together these used 28 vCPU-minutes."]}}